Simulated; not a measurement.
{"material": "amorphous B₀.₆Zn₀.₄O₁.₃ on 4H-SiC", "family": "amorphous insulators on GaN and silicon carbide", "design": {"channel": "4H-SiC", "host": "B", "guest": "Zn", "share": 0.4, "nitrogen": 0}, "what": "one cell of amorphous B₀.₆Zn₀.₄O₁.₃", "formula": "Zn24B36O78", "method": "Quenched from the melt with the learned potential PET-MAD, which also gave the vibrations, and relaxed with its cell in r²SCAN (our DFT code). The gap with vibrations is from one snapshot, so its difference from the gap at rest is noisy. A gap is at Γ. It passes over one filled level for every 20 anions, and up to as many empty ones that are spread over fewer than ten atoms. The optical permittivity is from r²SCAN in VASP.", "check_against_measurements": {"summary": "Barriers for holes were compared with 18 photoemission values from three groups, mostly of simple oxides on GaN. A change of insulator within one group's values was 0.63 eV off, against 1.03 eV for predicting no change, but among the metal oxides alone it was hardly better than predicting no change. Barriers for electrons failed the same check (1.6 eV off, no better than no change), and oxynitrides, the interface's own dipole and the other properties are unchecked.", "properties": {"barrier for holes": {"bar": "missed, with an error in a change of 0.63 eV, where 0.5 was allowed and predicting no change gives 1.03", "least_change_taken_as_resolved": "0.65 eV"}}, "failed": {"barrier for electrons": "an error in a change of 1.63 eV, against a bar of 0.50 and 1.60 for predicting no change"}}, "known_limit": "Against 12 measured cases on GaN and SiC, ten of this method's conduction edges were within about 0.8 eV, as often high as low. MgO's was about 3 eV too low, and that of an oxide of Al and Ti 1.5 eV too high. So a change in the barrier for electrons between insulators was no better than predicting none.", "caveats": ["By our own rule, a cell is partly crystallised if its cations' strongest Bragg peak is over half a perfect crystal's. Glassy ones have 0.15 to 0.4 of it, and some lie between.", "The hybrid's gaps of these glasses can miss those of real films by about 2 eV either way. Silica's is 9.9 eV against a measured 8.9 (Afanas'ev and Stesmans, 2000), and MgO's barriers on GaN are 2.3 eV for holes and 0.1 for electrons, against a measured 1.2 and 2.8 (Supardan and colleagues, 2019)."], "quench_ps": 15.6, "partly_crystallised": false, "density_g_cm3": 3.246, "optical_permittivity_zz": 2.637, "gap_ev": {"r2scan": 3.847, "hse06": 5.189, "dielectric_dependent_pbe0": 7.268, "dielectric_dependent_pbe0_with_vibrations": 6.906}, "cations": {"B": {"anions_around": 3.056, "median_bond_angstrom": 1.373}, "Zn": {"anions_around": 4.167, "median_bond_angstrom": 1.99}}, "largest_force_left_ev_angstrom": 0.033, "structure_from_learned_potential": {"lattice_angstrom": [[11.799, 0.0, 0.0], [0.0, 11.799, 0.0], [0.0, 0.0, 11.799]], "sites_fractional": [["O", 0.3759, 0.581, 0.6357], ["Zn", 0.7948, 0.4141, 0.153], ["O", 0.7184, 0.8635, 0.0598], ["B", 0.0215, 0.019, 0.8718], ["O", 0.3571, 0.0649, 0.4644], ["O", 0.5761, 0.3759, 0.9118], ["O", 0.9897, 0.3451, 0.426], ["O", 0.3358, 0.9722, 0.2359], ["O", 0.7208, 0.8981, 0.2609], ["O", 0.5966, 0.254, 0.0666], ["Zn", 0.6862, 0.0861, 0.3438], ["O", 0.0205, 0.4216, 0.244], ["Zn", 0.7257, 0.3823, 0.4305], ["B", 0.9457, 0.3929, 0.3292], ["B", 0.833, 0.8557, 0.2749], ["Zn", 0.9199, 0.6076, 0.6986], ["O", 0.0019, 0.6686, 0.0932], ["B", 0.6216, 0.7701, 0.5534], ["O", 0.1456, 0.3429, 0.765], ["Zn", 0.355, 0.1303, 0.6204], ["O", 0.8448, 0.9926, 0.6424], ["B", 0.8526, 0.0222, 0.5309], ["B", 0.0602, 0.39, 0.6957], ["O", 0.1733, 0.0731, 0.1654], ["B", 0.4329, 0.4601, 0.3595], ["Zn", 0.9548, 0.6944, 0.4139], ["B", 0.1492, 0.0206, 0.6872], ["O", 0.7928, 0.0744, 0.9592], ["B", 0.5402, 0.2848, 0.3512], ["O", 0.3647, 0.128, 0.121], ["Zn", 0.1091, 0.2538, 0.8894], ["B", 0.1074, 0.7183, 0.0685], ["O", 0.6109, 0.682, 0.211], ["O", 0.839, 0.7752, 0.3551], ["O", 0.4472, 0.2185, 0.3727], ["O", 0.1211, 0.9646, 0.3843], ["B", 0.2616, 0.7209, 0.9253], ["O", 0.0086, 0.1276, 0.9035], ["Zn", 0.6702, 0.6132, 0.0648], ["Zn", 0.6053, 0.8618, 0.929], ["O", 0.9526, 0.5558, 0.933], ["O", 0.836, 0.4203, 0.3126], ["B", 0.4766, 0.6696, 0.9036], ["O", 0.6084, 0.873, 0.607], ["O", 0.9696, 0.4537, 0.767], ["O", 0.4132, 0.7103, 0.1794], ["O", 0.9798, 0.354, 0.9483], ["O", 0.7678, 0.3361, 0.8514], ["O", 0.5207, 0.3975, 0.3191], ["O", 0.6374, 0.4511, 0.0904], ["B", 0.1877, 0.7106, 0.426], ["B", 0.1009, 0.3557, 0.1947], ["O", 0.9557, 0.7506, 0.751], ["O", 0.7157, 0.7078, 0.5832], ["Zn", 0.6779, 0.0492, 0.6427], ["B", 0.9389, 0.3237, 0.5289], ["B", 0.3349, 0.2117, 0.0327], ["O", 0.4233, 0.5697, 0.3187], ["B", 0.9292, 0.5961, 0.0415], ["B", 0.3952, 0.5986, 0.2083], ["Zn", 0.5022, 0.1025, 0.839], ["O", 0.6706, 0.1118, 0.801], ["O", 0.9846, 0.5952, 0.5364], ["O", 0.5428, 0.7323, 0.4791], ["Zn", 0.8127, 0.376, 0.6958], ["O", 0.0997, 0.7355, 0.3572], ["O", 0.1693, 0.6703, 0.9778], ["O", 0.7795, 0.5356, 0.6548], ["B", 0.5016, 0.9218, 0.6296], ["B", 0.7343, 0.0384, 0.8663], ["O", 0.1836, 0.6139, 0.4947], ["O", 0.5469, 0.8651, 0.1631], ["O", 0.4762, 0.9484, 0.8855], ["B", 0.4127, 0.5608, 0.7407], ["B", 0.3076, 0.4148, 0.1248], ["O", 0.2355, 0.803, 0.8472], ["B", 0.6032, 0.3629, 0.0292], ["B", 0.1471, 0.175, 0.1176], ["O", 0.1205, 0.022, 0.5756], ["O", 0.9472, 0.014, 0.4641], ["O", 0.4922, 0.6262, 0.7973], ["O", 0.6239, 0.3562, 0.7174], ["O", 0.2835, 0.7748, 0.4366], ["O", 0.9857, 0.9261, 0.9325], ["Zn", 0.0723, 0.808, 0.842], ["Zn", 0.2676, 0.4152, 0.673], ["O", 0.4078, 0.8578, 0.6443], ["Zn", 0.8667, 0.9442, 0.0473], ["O", 0.4636, 0.2364, 0.729], ["B", 0.6852, 0.1999, 0.1229], ["B", 0.5198, 0.7521, 0.1852], ["O", 0.3634, 0.334, 0.0649], ["Zn", 0.3873, 0.7182, 0.552], ["Zn", 0.3467, 0.9132, 0.7936], ["Zn", 0.8627, 0.2269, 0.9602], ["O", 0.5028, 0.3449, 0.5607], ["B", 0.9669, 0.4505, 0.8881], ["O", 0.7533, 0.0642, 0.4877], ["O", 0.3698, 0.6869, 0.9458], ["B", 0.4458, 0.1018, 0.4014], ["B", 0.0623, 0.9993, 0.476], ["O", 0.367, 0.4665, 0.7935], ["B", 0.5277, 0.3084, 0.6688], ["Zn", 0.4973, 0.0327, 0.1934], ["B", 0.2885, 0.053, 0.1735], ["O", 0.002, 0.3107, 0.6252], ["O", 0.1456, 0.8083, 0.1219], ["O", 0.8283, 0.5674, 0.0912], ["O", 0.6848, 0.5383, 0.4732], ["O", 0.9149, 0.8992, 0.2053], ["B", 0.3902, 0.3435, 0.52], ["O", 0.571, 0.6994, 0.9653], ["Zn", 0.6098, 0.6358, 0.3652], ["O", 0.8244, 0.3174, 0.5437], ["B", 0.6569, 0.3506, 0.8305], ["O", 0.3615, 0.424, 0.4397], ["O", 0.7911, 0.2511, 0.1178], ["O", 0.3071, 0.2876, 0.5737], ["O", 0.3858, 0.1915, 0.9279], ["O", 0.6486, 0.2545, 0.3637], ["Zn", 0.0755, 0.8728, 0.2505], ["O", 0.0723, 0.2455, 0.1699], ["Zn", 0.2849, 0.9347, 0.3924], ["O", 0.2566, 0.0441, 0.7225], ["O", 0.6571, 0.102, 0.1773], ["O", 0.0707, 0.9846, 0.7682], ["B", 0.6685, 0.8766, 0.1607], ["O", 0.1208, 0.4796, 0.6261], ["O", 0.7341, 0.9229, 0.8384], ["B", 0.7248, 0.5901, 0.5698], ["Zn", 0.4114, 0.3376, 0.8721], ["O", 0.5071, 0.0361, 0.6457], ["O", 0.2058, 0.2112, 0.0231], ["B", 0.0956, 0.5628, 0.5484], ["Zn", 0.851, 0.8664, 0.7405], ["O", 0.2043, 0.4026, 0.1751], ["O", 0.5277, 0.0333, 0.3599], ["O", 0.3574, 0.521, 0.1333]]}, "structure_after_r2scan": {"lattice_angstrom": [[11.89, -0.07, -0.042], [-0.07, 11.622, 0.115], [-0.042, 0.115, 11.872]], "sites_fractional": [["O", 0.3817, 0.5785, 0.6327], ["Zn", 0.8007, 0.4079, 0.1505], ["O", 0.7164, 0.8594, 0.0601], ["B", 0.0177, 0.0259, 0.8767], ["O", 0.3548, 0.0699, 0.4602], ["O", 0.582, 0.3685, 0.9045], ["O", 0.9992, 0.3559, 0.4381], ["O", 0.3338, 0.9645, 0.2404], ["O", 0.7154, 0.8805, 0.2617], ["O", 0.6078, 0.2375, 0.0529], ["Zn", 0.6811, 0.1043, 0.3466], ["O", 0.0479, 0.4267, 0.2584], ["Zn", 0.7343, 0.3912, 0.4167], ["B", 0.9642, 0.3958, 0.3332], ["B", 0.8267, 0.8423, 0.2722], ["Zn", 0.9231, 0.6107, 0.7024], ["O", 0.9977, 0.6747, 0.1019], ["B", 0.6262, 0.7673, 0.5575], ["O", 0.1403, 0.3329, 0.7626], ["Zn", 0.3563, 0.1239, 0.6181], ["O", 0.839, 0.0014, 0.6436], ["B", 0.8461, 0.0281, 0.531], ["B", 0.0583, 0.3986, 0.7049], ["O", 0.1755, 0.0714, 0.1709], ["B", 0.4121, 0.4685, 0.3565], ["Zn", 0.9576, 0.6844, 0.4078], ["B", 0.1447, 0.025, 0.6892], ["O", 0.7884, 0.0732, 0.9599], ["B", 0.5321, 0.3021, 0.343], ["O", 0.3661, 0.1177, 0.1176], ["Zn", 0.1088, 0.2633, 0.9008], ["B", 0.1031, 0.7252, 0.0761], ["O", 0.6013, 0.6738, 0.2101], ["O", 0.8298, 0.7484, 0.345], ["O", 0.4444, 0.228, 0.3695], ["O", 0.1147, 0.9692, 0.3909], ["B", 0.2556, 0.7193, 0.9322], ["O", 0.0042, 0.1349, 0.9096], ["Zn", 0.662, 0.6039, 0.0676], ["Zn", 0.6021, 0.8559, 0.9277], ["O", 0.9453, 0.5665, 0.9419], ["O", 0.8558, 0.4155, 0.3051], ["B", 0.4699, 0.6653, 0.9056], ["O", 0.6068, 0.8666, 0.6152], ["O", 0.9888, 0.4719, 0.7808], ["O", 0.4077, 0.7115, 0.171], ["O", 0.984, 0.3639, 0.9582], ["O", 0.7731, 0.332, 0.8463], ["O", 0.5041, 0.4143, 0.3137], ["O", 0.6437, 0.437, 0.0847], ["B", 0.1882, 0.7101, 0.4249], ["B", 0.1189, 0.3608, 0.1996], ["O", 0.9532, 0.7577, 0.75], ["O", 0.7228, 0.7088, 0.5891], ["Zn", 0.6731, 0.0506, 0.6445], ["B", 0.9346, 0.3308, 0.5307], ["B", 0.3371, 0.2046, 0.0301], ["O", 0.3754, 0.5685, 0.308], ["B", 0.9232, 0.6033, 0.0499], ["B", 0.3849, 0.5975, 0.1967], ["Zn", 0.4993, 0.0977, 0.8412], ["O", 0.6657, 0.1109, 0.8024], ["O", 0.9882, 0.5984, 0.5414], ["O", 0.5566, 0.7309, 0.4745], ["Zn", 0.8111, 0.3658, 0.6863], ["O", 0.0992, 0.737, 0.357], ["O", 0.1686, 0.6708, 0.9945], ["O", 0.7871, 0.5307, 0.6546], ["B", 0.5002, 0.9164, 0.6297], ["B", 0.7306, 0.0372, 0.8675], ["O", 0.1842, 0.6111, 0.4926], ["O", 0.5453, 0.8633, 0.16], ["O", 0.4737, 0.939, 0.8781], ["B", 0.4107, 0.5585, 0.7396], ["B", 0.3218, 0.412, 0.1155], ["O", 0.2265, 0.8013, 0.8523], ["B", 0.6104, 0.3503, 0.0204], ["B", 0.1524, 0.1762, 0.123], ["O", 0.1081, 0.0306, 0.5801], ["O", 0.9396, 0.016, 0.4653], ["O", 0.4871, 0.6234, 0.8007], ["O", 0.6301, 0.3476, 0.7118], ["O", 0.2829, 0.7763, 0.4361], ["O", 0.9815, 0.9293, 0.9354], ["Zn", 0.0667, 0.8141, 0.8441], ["Zn", 0.2654, 0.4044, 0.6737], ["O", 0.4065, 0.8508, 0.641], ["Zn", 0.8633, 0.9415, 0.0482], ["O", 0.4651, 0.2341, 0.7292], ["B", 0.6931, 0.1892, 0.119], ["B", 0.5146, 0.7477, 0.1818], ["O", 0.3727, 0.3254, 0.0606], ["Zn", 0.3952, 0.7134, 0.5409], ["Zn", 0.3431, 0.903, 0.7892], ["Zn", 0.865, 0.2281, 0.9592], ["O", 0.5034, 0.3433, 0.5594], ["B", 0.9727, 0.4631, 0.8979], ["O", 0.7466, 0.0675, 0.4869], ["O", 0.3636, 0.6845, 0.9435], ["B", 0.4432, 0.1098, 0.3987], ["B", 0.0545, 0.0045, 0.4798], ["O", 0.3613, 0.463, 0.7929], ["B", 0.5301, 0.3048, 0.6663], ["Zn", 0.497, 0.0268, 0.1971], ["B", 0.2889, 0.0456, 0.175], ["O", 0.977, 0.331, 0.6398], ["O", 0.138, 0.8212, 0.1229], ["O", 0.8236, 0.5716, 0.0995], ["O", 0.7116, 0.5485, 0.4648], ["O", 0.9093, 0.8937, 0.2111], ["B", 0.3904, 0.3435, 0.5218], ["O", 0.5635, 0.6939, 0.9689], ["Zn", 0.6669, 0.6763, 0.3603], ["O", 0.8219, 0.3095, 0.5293], ["B", 0.6624, 0.3431, 0.825], ["O", 0.3569, 0.4275, 0.4469], ["O", 0.7976, 0.2434, 0.1176], ["O", 0.3092, 0.2821, 0.5749], ["O", 0.3814, 0.1834, 0.9244], ["O", 0.6419, 0.2746, 0.3477], ["Zn", 0.073, 0.8803, 0.2543], ["O", 0.084, 0.2501, 0.1765], ["Zn", 0.2784, 0.9388, 0.3959], ["O", 0.2552, 0.0365, 0.7172], ["O", 0.6625, 0.0944, 0.1816], ["O", 0.0688, 0.996, 0.7746], ["B", 0.6654, 0.8705, 0.1588], ["O", 0.1236, 0.4793, 0.6295], ["O", 0.7312, 0.9206, 0.8394], ["B", 0.7384, 0.5906, 0.5686], ["Zn", 0.4151, 0.3327, 0.8685], ["O", 0.5057, 0.0328, 0.6404], ["O", 0.2077, 0.2095, 0.0258], ["B", 0.0974, 0.5629, 0.5507], ["Zn", 0.8452, 0.8694, 0.7398], ["O", 0.2206, 0.4059, 0.1694], ["O", 0.5258, 0.0419, 0.36], ["O", 0.3767, 0.5172, 0.115]]}, "run_times": ["r²SCAN and HSE06 on the channel's crystal in our DFT code (8 atoms): 8 s on 16 vCPUs (Intel Xeon).", "melt, quench and vibrations of the glass with PET-MAD, 6 runs (138 atoms): 1,757 to 4,021 s each on 4 vCPUs (AMD EPYC, Intel Xeon).", "r²SCAN relaxation of the glass in our DFT code, 6 runs (138 atoms): 434 to 750 s each on 16 vCPUs (Intel Xeon).", "levels of the glass in our DFT code, once with HSE06 and twice with dielectric-dependent PBE0, 6 runs (138 atoms): 511 to 1,264 s each on 16 vCPUs (Intel Xeon).", "melt and quench of the insulator on the channel with PET-MAD, 10 runs (302 atoms): 878 to 2,136 s each on 16 vCPUs (AMD EPYC, Intel Xeon).", "r²SCAN relaxation of the stack in our DFT code, 10 runs (398 atoms): 203 to 544 s each on 16 vCPUs (Intel Xeon)."]}